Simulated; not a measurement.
{"material": "ScIn₃ on diamond(110)", "family": "contacts to diamond", "design": {"semiconductor": "diamond", "face": "(110)", "contact": "ScIn3", "termination": null}, "name": "ScIn₃ on diamond(110)", "semiconductor": "diamond", "semiconductor_face": "(110)", "contact": "ScIn3", "contact_structure": "relaxed from COD 1539387", "contact_space_group": "Pm-3m", "spin": "none, so any magnetic order is left out", "terminating_element": null, "segregated_element": null, "method": "Periodic cells of alternating semiconductor and contact, each with two interfaces and its own orientation of the contact, which takes the strain. The learned potential PET-MAD chose each cell's endings and arrangement. Our DFT code then relaxed all but the semiconductor's middle in r²SCAN (PAW, 480 eV). A barrier joins r²SCAN's Fermi level to the bulk's HSE06 band edges through the electrostatic potential in that middle, with spin–orbit coupling in the valence edge. It and the interface energy are means of the cell's two interfaces. The interface energy is against the bulk semiconductor and the strained contact, whose strain energy is the learned potential's, at the chemical potentials given, which are in the middle of any range that is left free, and against the pure element for any added atoms. That with no reservoir has each cell at the potentials that favour it least, of those that the two crystals allow. A relaxation has settled once its forces are under 0.12 eV/Å and the next step promises under 0.03 eV, or once they are under 0.35 eV/Å and two steps have gained under 0.03 eV.", "check_against_measurements": {"summary": "This method failed its comparison with measurements on such contacts. Against published hole barriers of 38 contacts on bare or terminated diamond, it was 0.62 eV off (root mean square), and 0.31 eV too high on average. The difference between two contacts or terminations was 0.66 eV off, which ties with the 0.67 eV of predicting none. Compounds and interface energies are unchecked. That comparison came before terminated faces were made to keep their order, and a rerun of most of those cases was no better. The calculated gap is 5.30 eV, against a measured 5.47 (as quoted by Baumann and Nemanich, Journal of Applied Physics 83, 2072, 1998). So these values are this method's, and aren't known to be a real contact's.", "properties": {}}, "notes": ["with one cell, the barrier is that of the arrangement found, and another search could give a different one", "every interface is clean and at 0 K; the search lets the outer 3 to 4 Å of each crystal mix, which for a reactive metal can take up most or all of the contact, as that may be only 11 Å thick", "the search is short and can miss the lowest arrangement, and the barriers have no image lowering or band bending", "the k-mesh is shifted to leave out the zone's centre, so states at a band's very edge aren't sampled; a negative barrier means that the Fermi level lies in the band, and its size is rough", "VASP supplied the band edges' small steps from the k-mesh to the true extrema, and the spin–orbit shift"], "electron_barrier_eV": 4.1, "hole_barrier_eV": 1.2, "hse06_band_gap_eV": 5.3, "interface_energy_J_per_m2": 3.76, "interface_energy_with_no_reservoir_J_per_m2": 4.25, "values_are": "means over the cells", "cells_without_a_result": 0, "barrier_standard_error_eV": 0.22, "barrier_standard_error_is": "from the difference between a cell's two interfaces", "chemical_potentials_against_the_elements_eV": {"C": 0.0, "Sc": -0.81, "In": -0.27}, "cells": [{"contact_face": "(110)", "contact_strains_percent": [-2.8, -2.8], "area_angstrom2": 26.9, "formula": "C72In12Sc6", "electron_barrier_eV": 4.1, "hole_barrier_eV": 1.2, "interface_energy_J_per_m2": 3.76, "rough_electron_barriers_at_the_semiconductors_upper_and_lower_faces_from_the_field_in_its_middle_eV": [4.32, 3.87], "k_mesh": [6, 4, 1], "largest_force_eV_per_angstrom": 0.259, "relaxation_settled": true, "thickest_mixed_layer_angstrom": 0.0, "contact_atoms": 18, "contact_atoms_over_3.6_angstrom_from_the_semiconductors": 14, "structure_from_the_learned_potential": {"lattice_angstrom": [[2.518, 3.561, 0.0], [-5.035, 3.561, 0.0], [-3.264, -1.015, 31.071]], "species": ["In", "Sc", "In", "In", "Sc", "In", "C", "C", "C", "C", "C", "C", "C", "C", "C", "C", "C", "C", "C", "C", "C", "C", "C", "C", "C", "C", "C", "C", "C", "C", "C", "C", "C", "C", "C", "C", "C", "C", "C", "C", "C", "C", "C", "C", "C", "C", "C", "C", "C", "C", "C", "C", "C", "C", "C", "C", "C", "C", "C", "C", "C", "C", "C", "C", "C", "C", "C", "C", "C", "C", "C", "C", "C", "C", "C", "C", "C", "C", "Sc", "Sc", "In", "In", "In", "Sc", "In", "In", "Sc", "In", "In", "In"], "cartesian_positions_angstrom": [[-2.616, 2.045, -12.095], [-0.114, 0.247, -12.058], [-2.641, 4.707, -10.448], [-0.096, 2.934, -10.441], [-2.674, 1.931, -8.835], [0.032, 0.532, -8.614], [-2.516, 6.158, -6.915], [-1.256, 1.848, -6.916], [1.232, 1.845, -6.908], [-1.245, 5.37, -6.888], [-2.522, 2.65, -6.851], [0.003, 2.592, -6.786], [-0.002, 3.592, -5.682], [-5.038, 3.561, -5.675], [-3.787, 4.44, -5.682], [-1.255, 4.447, -5.676], [-2.517, 3.589, -5.674], [1.262, 4.436, -5.674], [-2.523, 6.235, -4.41], [0.003, 2.67, -4.398], [-1.259, 1.786, -4.415], [-1.26, 5.345, -4.412], [1.256, 1.781, -4.406], [-2.519, 2.68, -4.41], [-2.518, 3.561, -3.147], [-1.259, 4.451, -3.147], [-2.518, 7.121, -3.147], [-3.777, 4.451, -3.147], [0.0, 3.561, -3.147], [-1.259, 0.89, -3.147], [-1.259, 5.341, -1.888], [-2.518, 2.67, -1.888], [-3.777, 5.341, -1.888], [-2.518, 6.231, -1.888], [-1.259, 1.78, -1.888], [0.0, 2.67, -1.888], [-2.518, 3.561, -0.629], [-1.259, 4.451, -0.629], [-2.518, 7.121, -0.629], [-3.777, 4.451, -0.629], [0.0, 3.561, -0.629], [1.259, 4.451, -0.629], [-1.259, 5.341, 0.629], [-2.518, 2.67, 0.629], [-3.777, 5.341, 0.629], [-2.518, 6.231, 0.629], [-1.259, 1.78, 0.629], [0.0, 2.67, 0.629], [-2.518, 3.561, 1.888], [-1.259, 4.451, 1.888], [-2.518, 7.121, 1.888], [-3.777, 4.451, 1.888], [0.0, 3.561, 1.888], [1.259, 4.451, 1.888], [-1.259, 5.341, 3.147], [-2.518, 2.67, 3.147], [-3.777, 5.341, 3.147], [-2.518, 6.231, 3.147], [-1.259, 1.78, 3.147], [0.0, 2.67, 3.147], [1.261, 4.449, 4.41], [-5.03, 3.559, 4.411], [-2.518, 3.561, 4.422], [-0.001, 3.555, 4.406], [-1.256, 4.447, 4.422], [-3.774, 4.455, 4.41], [0.009, 2.661, 5.671], [1.266, 1.794, 5.671], [-2.513, 6.221, 5.672], [-1.263, 1.794, 5.672], [-1.256, 5.347, 5.687], [-2.524, 2.655, 5.68], [0.012, 3.585, 6.919], [-3.781, 4.43, 6.918], [1.26, 4.418, 6.923], [0.001, 0.062, 6.902], [-2.522, 3.581, 6.936], [-1.252, 4.402, 6.932], [-1.16, 2.471, 8.472], [-2.57, 5.581, 8.375], [-0.876, 0.184, 10.812], [-3.289, 1.886, 10.847], [-3.352, 4.598, 12.265], [-0.846, 2.792, 12.588], [-3.387, 1.928, 14.076], [-0.82, 0.111, 14.064], [-3.364, 4.58, 15.714], [-0.844, 2.802, 15.739], [-0.848, 0.129, 17.372], [-3.373, 1.912, 17.378]]}, "structure_relaxed_in_r2scan": {"lattice_angstrom": [[2.518, 3.561, 0.0], [-5.035, 3.561, 0.0], [-3.298, -1.073, 30.785]], "species": ["In", "Sc", "In", "In", "Sc", "In", "C", "C", "C", "C", "C", "C", "C", "C", "C", "C", "C", "C", "C", "C", "C", "C", "C", "C", "C", "C", "C", "C", "C", "C", "C", "C", "C", "C", "C", "C", "C", "C", "C", "C", "C", "C", "C", "C", "C", "C", "C", "C", "C", "C", "C", "C", "C", "C", "C", "C", "C", "C", "C", "C", "C", "C", "C", "C", "C", "C", "C", "C", "C", "C", "C", "C", "C", "C", "C", "C", "C", "C", "Sc", "Sc", "In", "In", "In", "Sc", "In", "In", "Sc", "In", "In", "In"], "cartesian_positions_angstrom": [[-2.553, 2.129, -12.048], [-0.052, 0.332, -11.896], [-2.561, 4.79, -10.37], [-0.021, 3.009, -10.361], [-2.557, 2.085, -8.908], [0.07, 0.538, -8.592], [-2.507, 6.165, -6.902], [-1.25, 1.837, -6.888], [1.244, 1.846, -6.891], [-1.242, 5.394, -6.835], [-2.518, 2.627, -6.838], [0.007, 2.592, -6.765], [-0.001, 3.599, -5.682], [-5.029, 3.561, -5.663], [-3.776, 4.434, -5.676], [-1.262, 4.441, -5.678], [-2.514, 3.582, -5.673], [1.269, 4.43, -5.674], [-2.514, 6.223, -4.404], [0.002, 2.669, -4.401], [-1.254, 1.78, -4.413], [-1.255, 5.345, -4.4], [1.254, 1.784, -4.405], [-2.515, 2.671, -4.404], [-2.518, 3.561, -3.147], [-1.259, 4.451, -3.147], [-2.518, 7.121, -3.147], [-3.777, 4.451, -3.147], [0.0, 3.561, -3.147], [-1.259, 0.89, -3.147], [-1.259, 5.341, -1.888], [-2.518, 2.67, -1.888], [-3.777, 5.341, -1.888], [-2.518, 6.231, -1.888], [-1.259, 1.78, -1.888], [0.0, 2.67, -1.888], [-2.518, 3.561, -0.629], [-1.259, 4.451, -0.629], [-2.518, 7.121, -0.629], [-3.777, 4.451, -0.629], [0.0, 3.561, -0.629], [1.259, 4.451, -0.629], [-1.259, 5.341, 0.629], [-2.518, 2.67, 0.629], [-3.777, 5.341, 0.629], [-2.518, 6.231, 0.629], [-1.259, 1.78, 0.629], [0.0, 2.67, 0.629], [-2.518, 3.561, 1.888], [-1.259, 4.451, 1.888], [-2.518, 7.121, 1.888], [-3.777, 4.451, 1.888], [0.0, 3.561, 1.888], [1.259, 4.451, 1.888], [-1.259, 5.341, 3.147], [-2.518, 2.67, 3.147], [-3.777, 5.341, 3.147], [-2.518, 6.231, 3.147], [-1.259, 1.78, 3.147], [0.0, 2.67, 3.147], [1.258, 4.451, 4.404], [-5.034, 3.565, 4.404], [-2.522, 3.562, 4.414], [0.0, 3.563, 4.405], [-1.26, 4.446, 4.415], [-3.776, 4.449, 4.401], [-0.001, 2.652, 5.666], [1.25, 1.79, 5.672], [-2.527, 6.222, 5.662], [-1.266, 1.786, 5.666], [-1.261, 5.356, 5.685], [-2.525, 2.649, 5.677], [0.006, 3.597, 6.881], [-3.798, 4.392, 6.873], [1.249, 4.425, 6.908], [-0.013, 0.047, 6.902], [-2.528, 3.598, 6.914], [-1.262, 4.381, 6.905], [-1.191, 2.472, 8.474], [-2.58, 5.557, 8.385], [-0.859, 0.23, 10.698], [-3.246, 1.899, 10.738], [-3.329, 4.632, 12.008], [-0.838, 2.816, 12.489], [-3.392, 1.958, 13.935], [-0.787, 0.125, 13.913], [-3.345, 4.607, 15.542], [-0.823, 2.826, 15.56], [-0.825, 0.16, 17.198], [-3.336, 1.942, 17.203]]}}], "notes_on_the_results": {"notes": ["the search could add or remove atoms at the chemical potentials given, as if from a reservoir, and the interface energy includes what that gained; had the two crystals been their only source, with pure elements left over, the same cells would give 4.25 J/m², or less if those elements reacted in turn"]}, "run_times": ["structure search with the learned potential PET-MAD (90 atoms): 770 s on 16 vCPUs (AMD EPYC).", "r²SCAN relaxation in our DFT code (90 atoms): 202 s on 16 vCPUs (Intel Xeon).", "r²SCAN single point in our DFT code (90 atoms): 96 s on 16 vCPUs (Intel Xeon)."]}